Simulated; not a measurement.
{"subject": "Segregation of P in place of Mo to the coincidence interface of tetragonal MoSi2(110) with N-terminated WC-type TaN(0001)", "series": ["Guests in place of Mo at the coincidence interface of tetragonal MoSi2(110) with N-terminated WC-type TaN(0001), in which the guest changes", "P in place of Mo at the interfaces of MoSi2 (C11b), in which the other material or the faces that meet changes"], "method": "Plane-wave PAW r²SCAN, at a cutoff of 510 eV, with no spin–orbit coupling, zero-point energy or entropy. The periodic cell has 141 sites and one guest for every 0.71 nm² of the interface, 9.0 Å from its images. Its size is fixed, and its second interface, whose atoms are held, is 14.3 Å away across the MoSi2. The learned potential PET-MAD proposed forms at the interface from 41 starts. r²SCAN relaxed 3 of those forms, mostly the likeliest to be lowest. The perfect crystal, in a cell of 81 sites, was searched likewise. Throughout, the perfect crystal included, the guest replaces one Mo atom. It may prefer another sort of site, which isn't compared here. A guest beside a vacancy wasn't tried, and a large one may lie lower there. Nor was it tried on the sites of the TaN or inside that, where it may lie lower. Relaxations ran to 0.015 eV/Å, looser than the program's default, on 6 k-points with a Gaussian smearing of 0.25 eV. Each energy is a single point on 33 k-points, at a smearing of 0.15 eV, with a search for lower electronic states, extrapolated to no smearing. In those the program solves a few k-points and interpolates to the rest, which isn't its default, and the search's trials take a coarser mesh. The other cells' meshes are about as dense. The other methods are such single points on r²SCAN's lowest structures, scaled to their own volume of MoSi2: PBEsol (480 eV, lengths × 0.9978) and RPBE (480 eV, lengths × 1.0101). Neighbours are an element's atoms up to 1.25 times as far as its nearest. A segregation energy is a form's energy less that of the guest's lowest form in the perfect crystal, so a negative one means that the interface binds it. The perfect crystal's lowest form was also relaxed in r²SCAN in a cell of 432 sites. That changes its lowest energy by -0.09 eV in r²SCAN, -0.07 eV in PBEsol and -0.07 eV in RPBE, and the segregation energies count from there. Whether the guest would dissolve or precipitate isn't tested.", "known_errors": "In our tests on 6 cases at interfaces, twice the area moved the lowest segregation energy by 0.04 eV on average (8% of the mean size, and at most 0.11 eV), and the change in the work of separation by 0.07 eV on average (8% of the mean size, and at most 0.18 eV). Harder searches on other potentials found a form over 0.05 eV lower, in the bulk or at the interface, in none of 20 random cases, and on the faces in 4 of 20. None of those tests had a compound wire or SiO2. In MoSi2 and WSi2 a defect's energy can converge slowly with the cell's size. So a weak binding's sign may differ at a lower coverage. ", "lab_check": "Too few measurements could be compared to pass or fail our segregation energies at interfaces. Against the only one, a loosely measured enthalpy at Al's interface with Al₂O₃, r²SCAN bound the guest too weakly, by 57% of the measured size.", "clean_interface": {"method": "r²SCAN", "surface_cells_of_wire_and_partner": [4, 9], "angle_between_their_shortest_lattice_vectors_deg": 0.1, "wire_strain_percent": 0, "partner_principal_strains_percent": [2.8, 2.5], "wire_thickness_A": 14.3, "partner_thickness_A": 10.6, "wire_atoms_in_a_full_layer": 12, "wire_atoms_added_at_the_interface": 6, "wires_outer_layers": [{"atoms": 6, "spacing_from_the_partners_first_layer_A": 1.35}, {"atoms": 12, "spacing_from_the_partners_first_layer_A": 3.45}], "pairs_across_the_interface": {"Mo-N": {"shortest_A": 2.06, "within_2.7_A": {"pairs_per_nm2": 8.5, "mean_A": 2.26}}, "Mo-Ta": {"shortest_A": 2.85, "within_3.89_A": {"pairs_per_nm2": 7.1, "mean_A": 3.18}}, "Si-N": {"shortest_A": 1.71, "within_2.18_A": {"pairs_per_nm2": 9.9, "mean_A": 1.8}}, "Si-Ta": {"shortest_A": 2.56, "within_3.37_A": {"pairs_per_nm2": 7.1, "mean_A": 2.83}}}, "work_of_separation_J_m2": 3.42, "parted_face": "The faces keep the interface's own arrangement or number of atoms, so they aren't both perfect.", "work_of_adhesion_against_a_perfect_face_J_m2": 2.63, "work_of_parting_one_layer_within_the_wire_J_m2": 4.0, "found_by": "learned potentials' searches over translations and the number of the wire's formula units, with the lowest forms relaxed in r²SCAN. The orientation and termination were chosen, and the interface was kept sharp.", "antisites": "The clean interface already has Si near a site of the crystal's Mo (0.3 Å from the plane). Sites here are named by their atoms in the clean cell. So a guest or vacancy in such an atom's place is really on the other sublattice, and its binding includes that antisite's removal, while the other element in its place restores the crystal's order."}, "in_the_perfect_crystal": [{"form": "in place of Mo", "r²SCAN": {"site_without_the_guest": {"neighbours": "10 Si at a mean 2.60 Å and 4 Mo at a mean 3.20 Å", "Voronoi_volume_A3": 13.3}, "guest_off_that_site_A": 0.73, "guest_to_neighbours_A": {"Si": [2.26, 2.26, 2.3, 2.69, 2.69], "Mo": [2.69, 3.33, 3.33]}, "guest_Voronoi_volume_A3": 13.8, "largest_move_of_the_host_A": 0.18, "guest_Bader_charge_e": -1.48}}], "at_the_interface": [{"form": "in place of Mo, on the plane", "such_places_per_nm2": 1.41, "r²SCAN": {"site_without_the_guest": {"neighbours": "3 N at a mean 2.18 Å, 3 Si at a mean 2.63 Å and 2 Mo at a mean 2.85 Å", "Voronoi_volume_A3": 13.2}, "guest_off_that_site_A": 1.27, "guest_to_neighbours_A": {"N": [1.66], "Si": [2.27, 2.5]}, "guest_Voronoi_volume_A3": 13.4, "largest_move_of_the_host_A": 1.04, "guest_Bader_charge_e": -0.04, "segregation_energy_eV": -5.42}}, {"form": "in place of Mo, 0.2 Å from the plane (the tightest site)", "such_places_per_nm2": 1.41, "r²SCAN": {"site_without_the_guest": {"neighbours": "3 N at a mean 2.34 Å, 4 Si at a mean 2.58 Å, 3 Mo at a mean 2.97 Å and 1 Ta at a mean 2.85 Å", "Voronoi_volume_A3": 13.2}, "guest_off_that_site_A": 0.89, "guest_to_neighbours_A": {"N": [1.73], "Si": [2.26, 2.45], "Mo": [2.35, 2.38]}, "guest_Voronoi_volume_A3": 13.2, "largest_move_of_the_host_A": 0.37, "guest_Bader_charge_e": -0.2, "segregation_energy_eV": -5.22}}, {"form": "in place of Mo, 1.1 Å from the plane (the roomiest site)", "such_places_per_nm2": 1.41, "r²SCAN": {"site_without_the_guest": {"neighbours": "9 Si at a mean 2.67 Å and 4 Mo at a mean 2.98 Å", "Voronoi_volume_A3": 14.2}, "guest_off_that_site_A": 1.11, "guest_to_neighbours_A": {"Si": [2.3, 2.41, 2.54], "Mo": [2.36, 2.45], "N": [2.85, 2.99, 3.56]}, "guest_Voronoi_volume_A3": 16.0, "largest_move_of_the_host_A": 0.63, "guest_Bader_charge_e": -0.91, "segregation_energy_eV": -3.99}}], "lowest_form": {"segregation_energy_eV": {"r²SCAN": -5.42, "PBEsol": -4.69, "RPBE": -4.82}, "agreement": "The methods agree on the sign. In r²SCAN, PBEsol and RPBE the interface binds the guest. They span 0.73 eV, or 13% of the largest."}, "cohesion": {"method": "The cell is parted between its two materials by 13 Å of vacuum, with a dipole correction, and relaxed. The change in the work of separation is the guest's energy on the faces less that in its lowest form at the interface (Rice and Wang's measure), so a positive one strengthens it and a negative one embrittles it. This is ideal brittle parting, with no plasticity, and it matters only as far as the guest gathers there. r²SCAN relaxed 6 of the potential's forms on the faces. The two materials stay joined at the cell's second interface.", "lab_check": "This sort missed its lab check, of the sign of a guest's effect on adhesion. With the guest in the lowest form that counted on either face, r²SCAN (in some cases r²SCAN+rVV10) had the right sign in 12 of 13 cases where it lowers a measured adhesion, and in 6 of 11 where it raises one (3 of 11 before we found values on oxides' faces unsound, and stopped counting them). With the guest kept on the wire's face those were 9 of 13 and 9 of 11. Most of the measurements are loose, and a bare face can be far more reactive than a real one.", "doubts": ["Some of these results are doubtful; see the notes after them."], "with_the_guest_on_the_face_of_the_wire": {"form": "in place of Mo, in the outermost plane of the face of MoSi2", "r²SCAN": {"site_without_the_guest": {"neighbours": "2 Mo at a mean 2.74 Å and 4 Si at a mean 2.51 Å"}, "guest_off_that_site_A": 0.88, "guest_to_neighbours_A": {"Si": [2.29, 2.39], "Mo": [2.59, 2.62]}, "largest_move_of_the_host_A": 0.78, "guest_Bader_charge_e": -0.95, "change_in_work_function_eV": 0.37, "segregation_energy_eV": -7.84}, "change_in_work_of_separation_eV_per_guest": {"r²SCAN": -2.42, "PBEsol": -2.69, "RPBE": -2.25}}, "with_the_guest_on_the_face_of_the_other_material": {"form": "1.1 Å beyond the outermost plane of the face of TaN, with one Mo site left empty on the other face", "r²SCAN": {"site_without_the_guest": {"neighbours": "2 Mo at a mean 2.74 Å and 4 Si at a mean 2.51 Å"}, "guest_to_neighbours_A": {"N": [1.75, 1.75, 1.75]}, "largest_move_of_the_host_A": 0.72, "guest_Bader_charge_e": 2.17, "change_in_work_function_eV": -0.43}}, "notes_on_the_results": {"doubts": ["In r²SCAN, on the faces, the cell without the guest is magnetic, which may be an artefact.", "So its faces are metastable, and the value of a guest that disturbs them is unsure by up to about 0.9 eV."]}}, "structure": {"about": "The lowest form at the interface, relaxed in r²SCAN, in Å, from the guest outwards. The interface is normal to z.", "cell": [[9.035, 0.0, 0.0], [4.496, 7.837, 0.0], [0.503, -0.389, 24.841]], "atoms": "P 0.00 0.00 0.00; N 0.11 -0.39 1.61; Si -1.54 1.67 -0.04; Mo 0.46 -1.18 -1.96; Mo -2.20 -0.88 -0.15; Si 0.43 1.58 -1.89; Si -2.00 0.40 -2.16; N -1.53 2.17 1.58; Ta 0.01 1.35 2.80; N 1.64 2.27 1.56; Si 2.71 0.25 -1.98; Ta 1.51 -1.33 2.77; Ta -1.51 -1.35 2.77; N -3.00 -0.47 1.61; N 3.08 -0.57 1.48; Si 1.68 -3.05 -0.20; Si -1.81 -2.54 -1.92; N 1.50 -3.06 1.51; N -1.54 -3.22 1.47; Mo -1.87 2.91 -2.06; Si 2.81 -2.29 -2.02; Ta 3.00 1.18 2.71; Si 2.92 3.01 0.54; N -0.03 -0.42 4.22; Si 0.36 -3.77 -2.01; Ta -3.08 1.32 2.75; Mo 2.66 2.79 -2.04; Mo -0.70 0.87 -4.25; Si 1.55 -0.45 -4.20; Si -0.69 -1.74 -4.20; Mo -4.08 -1.05 -2.03; Ta 0.02 -3.89 2.74; N 1.45 2.18 4.25; N -1.55 2.17 4.23; Si 1.55 2.17 -4.25; N 4.30 2.28 1.49; N 2.98 -0.44 4.24; Si -2.97 -0.45 -4.28; N -3.03 -0.42 4.25; Si -5.10 -1.65 0.31; N 1.49 -3.05 4.22; N -1.55 -3.05 4.21; Mo 1.57 -3.04 -4.23; Si 4.85 1.53 -1.99; Ta -4.50 -1.29 2.85; Si -0.70 3.48 -4.24; Si -2.97 2.19 -4.25; N -4.61 -2.93 1.49; Ta -3.13 -3.86 2.73; Mo 3.81 0.86 -4.27; Ta -0.05 1.31 5.65; Si -4.06 -3.71 -1.96; Ta 1.46 -1.30 5.62; Ta -1.55 -1.30 5.63; Mo -2.95 -3.05 -4.24; Ta 2.96 1.31 5.62; N 4.46 2.17 4.20; Ta -3.06 1.31 5.63; Mo 0.46 -1.10 -6.50; Si 3.79 3.46 -4.25; Si 0.44 1.50 -6.51; Si -1.79 0.21 -6.50; Ta -0.04 -3.92 5.62; N -4.56 -3.04 4.26; Si -5.19 -1.73 -4.28; N -0.06 -0.43 7.03; Si 2.72 0.21 -6.50; Si -1.80 -2.41 -6.49; Mo -1.81 2.82 -6.50; Ta -4.56 -1.30 5.65; Si 2.70 -2.42 -6.50; Si 0.48 -3.70 -6.49; Ta -3.05 -3.92 5.63; N 1.45 2.19 7.05; N -1.58 2.19 7.07; Mo 2.70 2.82 -6.51; N 2.94 -0.43 7.02; N -3.05 -0.42 7.04; Ta -6.03 -3.93 2.76; Mo -4.06 -1.10 -6.51; N 1.45 -3.04 7.02; N -1.56 -3.04 7.02; Si 4.95 1.50 -6.52; Si -4.04 -3.71 -6.50; N 4.45 2.20 7.03; Ta -0.08 1.32 8.56; Ta 1.41 -1.30 8.47; Ta -1.56 -1.30 8.48; Mo -0.66 0.85 -8.75; Si 1.60 -0.46 -8.75; N -4.57 -3.04 7.05; Si -0.63 -1.75 -8.75; Ta 2.96 1.31 8.46; Ta -3.11 1.31 8.49; Ta -6.06 -3.92 5.64; Si 1.62 2.15 -8.77; Si -2.93 -0.47 -8.78; Ta -0.06 -3.88 8.47; Mo 1.62 -3.08 -8.75; Si -0.69 3.45 -8.74; Si -2.92 2.15 -8.75; Mo 3.86 0.85 -8.78; N -0.08 -0.44 9.68; Ta -4.59 -1.26 8.46; Mo -2.90 -3.07 -8.75; Ta -3.08 -3.90 8.53; N 1.56 2.11 9.69; N -1.70 2.13 9.77; Si 3.84 3.44 -8.78; N 2.93 -0.42 9.75; N 1.42 -3.03 9.68; N -1.59 -3.04 9.68; N -3.13 -0.44 9.81; Si -5.16 -1.75 -8.77; N 4.40 2.17 9.81; Mo 0.51 -1.12 -10.96; N -4.59 -2.88 9.69; Si 0.50 1.45 -11.01; Si -1.76 0.19 -11.01; Ta -6.09 -3.91 8.55; Si -1.78 -2.44 -10.96; Mo -1.79 2.78 -10.97; Si 2.79 0.20 -11.13; Si 2.74 -2.40 -11.01; Si 0.52 -3.74 -11.01; Si 2.22 -0.83 11.40; Mo -0.11 0.36 11.66; Si 1.99 1.79 11.41; Mo 2.75 2.79 -11.05; Si -2.39 -0.84 11.46; Mo -4.02 -1.12 -11.05; Si -2.27 1.79 11.47; Si -0.12 -2.19 11.81; Mo 4.41 0.43 11.35; Si -3.98 -3.72 -10.91; Si 4.98 1.47 -11.07; Si -0.06 3.07 11.90; Mo 2.10 -3.45 11.66; Mo -2.31 -3.46 11.63; Si -4.65 -2.35 11.41; Si 4.42 3.00 11.46"}, "run_times": ["relaxations with the learned potential PET-MAD, which propose the guest's sites, 3 runs (81 to 141 atoms): 71 to 364 s each on 16 vCPUs (AMD EPYC).", "r²SCAN relaxation, 21 runs (81 to 141 atoms): 45 to 2,392 s each on 8 vCPUs (AMD EPYC, AMD EPYC 9755, Intel Xeon).", "r²SCAN single point, with a search for lower electronic states, in the DFT code, 4 runs (81 atoms): 231 to 382 s each on 8 vCPUs (AMD EPYC).", "PBEsol stresses of the perfect crystal, for its lattice, in the DFT code (3 atoms): 20 s on 16 vCPUs (AMD EPYC).", "PBEsol single point, with a search for lower electronic states, in the DFT code, 4 runs (81 atoms): 78 to 535 s each on 8 vCPUs (AMD EPYC, Intel Xeon).", "RPBE stresses of the perfect crystal, for its lattice, in the DFT code (3 atoms): 19 s on 16 vCPUs (AMD EPYC).", "RPBE single point, with a search for lower electronic states, in the DFT code, 4 runs (81 atoms): 99 to 211 s each on 8 vCPUs (AMD EPYC, Intel Xeon).", "r²SCAN single point, with a search for lower electronic states, in the DFT code, 2 runs (141 atoms): 48 to 127 s each on one H200.", "r²SCAN single point, with a search for lower electronic states, in the DFT code, 3 runs (141 atoms): 639 to 946 s each on 16 vCPUs (AMD EPYC, Intel Xeon).", "PBEsol single point, with a search for lower electronic states, in the DFT code (141 atoms): 428 s on 16 vCPUs (Intel Xeon).", "PBEsol single point, with a search for lower electronic states, in the DFT code, 2 runs (141 atoms): 24 to 34 s each on one H200.", "RPBE single point, with a search for lower electronic states, in the DFT code (141 atoms): 408 s on 16 vCPUs (AMD EPYC).", "RPBE single point, with a search for lower electronic states, in the DFT code, 2 runs (141 atoms): 24 to 45 s each on one H200.", "r²SCAN single point, with a search for lower electronic states, in the DFT code, 4 runs (141 to 432 atoms): 66 to 123 s each on one H100.", "PBEsol single point, with a search for lower electronic states, in the DFT code, 4 runs (141 to 432 atoms): 20 to 45 s each on one H100.", "RPBE single point, with a search for lower electronic states, in the DFT code, 4 runs (141 to 432 atoms): 19 to 47 s each on one H100.", "rev-vdW-DF2 stresses of the perfect crystal, for its lattice, in the DFT code (3 atoms): 36 s on 16 vCPUs (Intel Xeon).", "rev-vdW-DF2 single point, with a search for lower electronic states, in the DFT code, 2 runs (81 atoms): 89 to 112 s each on 8 vCPUs (AMD EPYC).", "r²SCAN relaxation (432 atoms): 14 s on one H100.", "rev-vdW-DF2 single point, with a search for lower electronic states, in the DFT code, 2 runs (432 atoms): 25 to 34 s each on one H100."]}